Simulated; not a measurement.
{"film": "amorphous In–Ga oxide (In:Ga = 3:1)", "defect": "an oxygen vacancy", "method": "Plane-wave PAW DFT in VASP 6.6.1, with the potentials In_d, Ga_d_GW, Zn, O and H, at 450 eV, in a periodic amorphous cell of about 72 metal atoms, made self-consistent at the one k-point (¼, ¼, ¼). Each run begins with a rough one in PBEsol, which in a charged cell gives a BRMIX warning, as it starts from neutral atoms. Every run is a single point at a structure that r²SCAN relaxed in our DFT code, in a cell that a learned potential had quenched. A defect's structure is a minimum from a search about one site. It needn't be the lowest there, nor its charge the stable one. The cell has one defect for about 100 O, and a uniform background cancels any charge. Its O are matched to the perfect film's by the least movement, which also names any vacant site, and a distance from the defect is from the nearest of that site and its H. r²SCAN and LAK are meta-GGAs, and HSE06 is a screened hybrid. A shift is a core electron's binding energy, as XPS sees it, less its element's mean in the perfect cell. An initial-state shift has no hole, and is that of the depth of r²SCAN's 1s level, for the metals too. A shift with the hole comes from the cost in total energy of taking an electron from one atom's O 1s, In 3d, Ga 2p or Zn 2p shell and out of the cell, while the valence electrons relax, without spin, and the atoms and the other core electrons are held. That cost less the 1s level's depth is set against its mean over eight O, or two atoms of that metal, drawn at random from the perfect cell, and the difference is added to the initial-state shift. A defect's cell is aligned with the perfect one on the levels of the half of the atoms that lie furthest from the defect. The atoms described are any hydroxyl's O, the nearest metal to any H on metal and, where electrons are trapped, the nearby metal or pair of metals whose spheres gain most s electrons in r²SCAN. Beside an H, those must also match the metals that hold the electrons in our DFT code. If that leaves no O or no metal, the most changed one is added, which is that within 4 Å whose 1s level the defect moves most, up or down. In, Ga and Zn count as bonded to O within 2.65, 2.35 and 2.5 Å, and to H within 2.45, 2.2 and 2.25, and H to O within 1.3.", "film's_making": "The film is modelled by 8 cubic, periodic and stoichiometric cells of 180 atoms, with no surface and no hydrogen of their own. A learned potential cooled each from a melt, at 10 K/ps from 1,900 to 700 K, at no pressure. r²SCAN relaxed the cells to zero pressure, though a cube keeps a shear stress of about 1 GPa, and aged them: it put a vacancy (neutral, and +2) or a proton at each O, or a hydride beside each metal atom, relaxed, undid that and relaxed again, and kept any form that was over 0.04 eV lower with no O–O or metal–metal bond. A wider search can still find lower ones. A sputtered or ALD film isn't made so, and its structure may differ.", "known_errors": "An initial-state shift can have the wrong sign beside a defect: in our first 450 or so defects, r²SCAN's hole added 0.4 to 1.0 eV at a hydroxyl, and took 0.3 to 1.0 eV from a metal with trapped electrons, 0.2 ± 0.1 from a hydride's metal and 0.1 ± 0.2 from an O beside a vacancy. Beside a charged defect that was alone, with no free carriers, the shifts would be roughly 0.2 eV higher for each positive charge and lower for each negative one, which can be 100% of them, and that isn't added. The few drawn atoms leave the zero of the shifts with a hole unsure by about 0.04 eV, or 8% of a shift of 0.5 eV. In five defects' cells, a cutoff of 600 eV or four k-points moved r²SCAN's shifts by at most 0.01 eV, or 2% of their mean size. Between gases, such shifts were within about 5% of those of PySCF with all electrons, though each metal had only two or three gases. No larger cell was tried, and no second code has repeated a film.", "lab_check": "Against hydroxyls' measured O 1s shifts in eight crystalline hydroxides and oxyhydroxides, r²SCAN's were 14% (0.16 eV) off on average, mostly too small, which passes our bar of 25%. LAK's and HSE06's were 12% off. In amorphous InGaZnO₄, ZnGa₂O₄ and ZnAl₂O₄, seven separations of O 1s from a metal's line, less the same in that metal's own oxide, were 92% (0.23 eV) off in r²SCAN, which misses that bar, though the sources themselves scatter by 0.1 to 0.3 eV. The shifts of metal–metal bonds in GaSe and InSe had the right sign and were 33% too small, but are too few for a test. No shift at a vacancy or a hydride was checked.", "series": "XPS shifts: oxygen vacancies in amorphous In–Ga oxide (In:Ga = 3:1)", "cell": {"name": "cell 2, site 76", "atoms_with_no_defect": "In54 Ga18 O108", "side_Å": 13.36, "film's_density_g/cm³": 6.51}, "charge": "0", "metals_about_the_vacant_site_in_the_perfect_film": "InGa2", "atoms_within_4_Å_of_the_defect_or_described_below,_by_their_numbers_in_this_cell,_xyz_in_Å": "the vacant site: 0.00 0.00 0.00; Ga 56: 0.28 -0.27 1.46; In 5: 1.00 1.54 -0.43; Ga 64: -0.64 -1.63 -1.63; O 105: 0.10 -0.20 -2.50; O 162: -2.23 -0.50 -1.27; O 151: -0.55 -2.00 1.63; Ga 55: -2.20 1.35 -0.89; O 170: -0.81 2.23 -1.65; O 176: 1.94 -0.35 2.28; O 126: 0.55 -2.82 -0.93; O 95: -0.85 0.27 2.94; O 147: -2.52 1.76 0.87; O 117: 2.56 0.87 -1.77; O 100: 0.48 2.82 1.89; Ga 71: 0.47 -3.31 0.89; O 133: 3.07 2.41 0.53; O 136: 1.07 3.77 -0.80", "about_this_form": ["In r²SCAN this form's highest filled level lies 0.3 to 0.7 eV under the conduction edge. "], "atoms": [{"line": "O 1s of atom 105", "is": "the most changed O within 4 Å", "neighbours_(and_how_many_O_each_metal_has)": "Ga at 1.84 Å (4 O), In at 2.10 Å (6 O), In at 2.17 Å (6 O)", "from_the_defect_Å": 2.51, "in_the_perfect_film": "Ga at 1.82 Å (5 O), In at 2.06 Å (7 O), In at 2.10 Å (6 O)", "moved_from_there_Å": 0.2, "initial-state_shift_in_r²SCAN_eV": -0.59, "of_which_the_change_from_the_perfect_film_eV": 0.4, "shift_with_the_hole_eV": {"r²SCAN": -0.56, "LAK": -0.6, "HSE06": -0.57}}, {"line": "In 3d of atom 5", "is": "a metal with a share of the trapped electrons", "neighbours": "O at 2.16, 2.26, 2.29 and 2.44 Å; nearest metal Ga at 2.71 Å", "from_the_defect_Å": 1.89, "in_the_perfect_film": "O at 2.10, 2.13, 2.19, 2.24, 2.29 and 2.60 Å; nearest metal In at 3.16 Å", "moved_from_there_Å": 0.23, "s_electrons_gained_in_r²SCAN": 0.12, "initial-state_shift_in_r²SCAN_eV": 0.32, "of_which_the_change_from_the_perfect_film_eV": 0.12, "shift_with_the_hole_eV": {"r²SCAN": -0.26, "LAK": -0.25, "HSE06": -0.33}}, {"line": "Ga 2p of atom 56", "is": "a metal with a share of the trapped electrons", "neighbours": "O at 1.85, 1.93 and 1.94 Å; nearest metal In at 2.71 Å", "from_the_defect_Å": 1.51, "in_the_perfect_film": "O at 1.81, 1.81, 1.87 and 1.88 Å; nearest metal In at 2.98 Å", "moved_from_there_Å": 0.38, "s_electrons_gained_in_r²SCAN": 0.08, "initial-state_shift_in_r²SCAN_eV": -0.04, "of_which_the_change_from_the_perfect_film_eV": 0.33, "shift_with_the_hole_eV": {"r²SCAN": -0.64, "LAK": -0.67, "HSE06": -0.67}}], "other_atoms_within_4_Å": {"columns": "the atom (and its neighbours), its distance from the defect in Å, its initial-state shift in r²SCAN, and the change in that from the perfect film, in eV", "rows": ["Ga 64 (4 O, was 5 O) 2.40 0.37 0.40", "O 162 (InGa2, was In2Ga2) 2.62 0.74 0.27", "O 151 (InGa2) 2.63 0.21 0.09", "Ga 55 (4 O) 2.73 -0.10 0.12", "O 170 (In2Ga) 2.89 -0.19 0.05", "O 176 (In2Ga) 3.01 -0.78 -0.18", "O 126 (Ga3) 3.02 0.36 0.06", "O 95 (In3Ga) 3.08 0.14 -0.09", "O 147 (In2Ga) 3.20 -0.38 -0.11", "O 117 (In3) 3.23 -0.35 0.06", "O 100 (In3, was In4) 3.43 -0.39 -0.17", "Ga 71 (4 O) 3.46 0.06 -0.03", "O 133 (In4) 3.94 -0.51 -0.23", "O 136 (In4) 4.00 -0.05 -0.03"]}, "initial-state_shifts_in_r²SCAN_of_the_cell's_107_O": {"mean_change_from_the_perfect_film_of_the_12_within_4_Å_eV": 0.01, "greatest_eV": {"here": 0.83, "at_the_same_sites_in_the_perfect_film": 0.83}, "number_over_+0.8_eV": {"here": 1, "at_the_same_sites_in_the_perfect_film": 1}}, "mean_seconds_for_one_hole_on_16_vCPUs,_with_the_last_two_starting_from_r²SCAN's_orbitals": {"the start in PBEsol": 255, "r²SCAN": 382, "LAK": 681, "HSE06": 2271}, "run_times": ["r²SCAN ground state, with core levels and field gradients, in VASP, 2 runs (179 to 180 atoms): 559 to 739 s each on 16 vCPUs (AMD EPYC, Intel Xeon).", "single points with a core hole in r²SCAN, then LAK, then HSE06, in VASP, 3 runs (179 atoms): 2,939 to 4,409 s each on 16 vCPUs (AMD EPYC, Intel Xeon).", "LAK ground state, with core levels and field gradients, in VASP (179 atoms): 1,005 s on 16 vCPUs (AMD EPYC).", "HSE06 ground state, with core levels and field gradients, in VASP (179 atoms): 2,873 s on 16 vCPUs (Intel Xeon)."]}